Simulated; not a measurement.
{"material": "Rh(111) on Li₂O(110) (antifluorite structure)", "family": "metal films on oxides and halides", "design": {"metal": "Rh(111)", "substrate": "Li2O(110)"}, "interface": "Rh(111) on Li₂O(110) (antifluorite structure)", "metal_structure": "fcc", "model": "A clean film on a clean face, at 0 K. It is strained to a common cell with at least six of its atoms to a layer, and never to a smaller one or a multiple of that, even where the two lattices match, so it usually meets the face at many different sites. The work of adhesion is the work to part them, or twice the metal's surface energy if that is less. The contact angle follows from it by the Young–Dupré equation.", "method": "r²SCAN+rVV10 with PAW at 450 eV, in the DFT code. The learned potential PET-MAD searched for the face's reconstruction and the film's placing, and DFT relaxed the lowest that it found, with the ceramic's lower half held and the film's outer layers rigid. There is no dipole correction. Each material's crystal and surface energy, and an insulator's band edges, were calculated once beforehand, and aren't among this design's timed runs.", "check_against_measurements": {"summary": "The work of adhesion was compared with published wetting, mostly read at second hand (Harding 1970, Ogino 1973, Li 1992, Gladkikh 2015, and others). Nearly all is of liquid drops, whose works were divided by 0.78, the median ratio of the liquids' measured tensions to the calculated surface energies. On 46 pairs, changes were 0.73 J/m² off, against 0.84 for predicting none, but changes of substrate alone were no better than predicting none, and Fe, Co and Ni on silica came out about 1 J/m² too low. So the least change is supported only for a change of metal. A single contact angle, fitted to all pairs, does better, at 0.60. Pairs that reacted in the laboratory were left out, though some are allowed here, such as Ti on MgO. The angle was not scored, and the height and the barrier are unchecked. Three pairs that were found later, on Y₂O₃ and BaTiO₃, were missed by 0.4 to 0.6 J/m², and leave those figures nearly as they are. Only 16 of the listed crystals were compared, so the rest are unchecked, as are films of Sb, Bi and compounds.", "properties": {"work of adhesion": {"bar": "missed, with an error in a change of 0.73 J/m² where at most 0.45 was allowed, and 73% of signs right where 80% were needed", "least_change_taken_as_resolved": "0.8 J/m²"}}, "failed": {"a work of adhesion's change between two substrates": "an error in a change of 0.68 J/m², against a bar of 0.45 and 0.60 for predicting no change"}}, "work_of_adhesion_J_per_m2": 1.49, "work_to_part_J_per_m2": 1.49, "work_to_part_before_sides_relax_J_per_m2": 1.76, "work_to_part_by_PET_MAD_J_per_m2": 1.22, "given_back_as_sides_relax_J_per_m2": {"film": 0.16, "ceramic": 0.11}, "contact_angle_degrees": 116, "metal_surface_energy_J_per_m2": 2.67, "ceramic_surface_energy_mean_of_both_faces_J_per_m2": 1.21, "first_layer_above_highest_ceramic_atom_angstrom": 2.23, "first_layer_to_nearest_ceramic_atom": {"Rh–Li": {"least_angstrom": 2.59, "mean_angstrom": 2.7, "film_atoms": 12, "film_atoms_near_the_least": 11, "near_means_within_angstrom": 0.35}, "Rh–O": {"least_angstrom": 2.16, "mean_angstrom": 2.93, "film_atoms": 12, "film_atoms_near_the_least": 4, "near_means_within_angstrom": 0.35}}, "in_the_top_angstrom_of_a_cell_of_the_bare_face": "2 Li and 1 O", "area_angstrom2": 73.6, "film_principal_strains": [0.0035, -0.0167], "angle_as_laid_between_film_shortest_in_plane_bond_and_face_shortest_repeat_degrees": 0.0, "k_mesh": [6, 2, 1], "electron_barrier_with_HSE06_edges_eV": 3.81, "ceramic_HSE06_gap_on_its_mesh_eV": 6.67, "barrier_range_over_the_middle_atoms_eV": 0.23, "barrier_definition": "The bulk's HSE06 conduction edge, lined up on the electrostatic potential at the slab's middle atoms, less the slab's r²SCAN+rVV10 Fermi level. The range is the span of those atoms' line-ups. That span is between single sites of a thin, relaxed slab, and isn't the mean's error. In 173 test designs the innermost atoms alone moved the mean by at most about 0.25 eV.", "bulk_HSE06_and_r2SCAN_edges_seconds_on_16_CPUs": 6, "structure_relaxed_by_PET_MAD": {"cell_angstrom": [[0.0, 4.562, 0.0], [-16.129, 0.0, 0.0], [0.0, 0.0, 27.896]], "elements": ["Li", "Li", "Li", "Li", "Li", "Li", "Li", "Li", "Li", "Li", "O", "O", "O", "O", "O", "Li", "Li", "Li", "Li", "Li", "O", "O", "O", "O", "O", "Li", "Li", "Li", "Li", "Li", "Li", "Li", "Li", "Li", "Li", "Li", "Li", "Li", "Li", "Li", "O", "O", "O", "O", "O", "Li", "Li", "Li", "Li", "Li", "Li", "Li", "Li", "Li", "Li", "O", "O", "O", "O", "O", "Li", "Li", "Li", "Li", "Li", "Li", "Li", "Li", "Li", "Li", "O", "O", "O", "O", "O", "Li", "Li", "Li", "Li", "Li", "O", "O", "O", "O", "O", "Li", "Li", "Li", "Li", "Li", "Rh", "Rh", "Rh", "Rh", "Rh", "Rh", "Rh", "Rh", "Rh", "Rh", "Rh", "Rh", "Rh", "Rh", "Rh", "Rh", "Rh", "Rh", "Rh", "Rh", "Rh", "Rh", "Rh", "Rh", "Rh", "Rh", "Rh", "Rh", "Rh", "Rh", "Rh", "Rh", "Rh", "Rh", "Rh", "Rh", "Rh", "Rh", "Rh", "Rh", "Rh", "Rh", "Rh", "Rh", "Rh", "Rh", "Rh", "Rh"], "positions_angstrom": [[-11.29, 1.026, 5.5], [-8.064, 1.026, 5.5], [-4.838, 1.026, 5.5], [-1.612, 1.026, 5.5], [-14.515, 1.026, 5.5], [-11.29, 3.53, 5.501], [-8.065, 3.53, 5.501], [-4.839, 3.53, 5.501], [-1.613, 3.53, 5.501], [-14.516, 3.53, 5.501], [-12.902, 4.559, 5.582], [-9.676, 4.559, 5.582], [-6.45, 4.559, 5.582], [-3.224, 4.559, 5.582], [-16.128, 4.559, 5.582], [-12.904, 3.417, 7.095], [-9.678, 3.417, 7.095], [-6.452, 3.417, 7.095], [-3.227, 3.417, 7.095], [-0.001, 3.417, 7.095], [-11.29, 2.279, 7.055], [-8.064, 2.279, 7.055], [-4.839, 2.279, 7.055], [-1.613, 2.279, 7.055], [-14.516, 2.279, 7.055], [-12.903, 1.14, 7.096], [-9.677, 1.14, 7.096], [-6.451, 1.14, 7.096], [-3.225, 1.14, 7.096], [-16.128, 1.14, 7.096], [-11.29, 1.14, 8.714], [-8.064, 1.14, 8.714], [-4.839, 1.14, 8.714], [-1.613, 1.14, 8.714], [-14.516, 1.14, 8.714], [-11.29, 3.421, 8.714], [-8.064, 3.421, 8.714], [-4.839, 3.421, 8.714], [-1.613, 3.421, 8.714], [-14.516, 3.421, 8.714], [-12.903, 0.0, 8.714], [-9.677, 0.0, 8.714], [-6.452, 0.0, 8.714], [-3.226, 0.0, 8.714], [0.0, 0.0, 8.714], [-12.91, 3.423, 10.331], [-9.671, 3.423, 10.331], [-6.453, 3.421, 10.313], [-3.226, 3.419, 10.292], [0.001, 3.421, 10.313], [-12.91, 1.145, 10.334], [-9.671, 1.145, 10.334], [-6.452, 1.141, 10.317], [-3.226, 1.139, 10.296], [0.0, 1.141, 10.317], [-11.289, 2.284, 10.332], [-8.055, 2.283, 10.352], [-4.832, 2.281, 10.322], [-1.617, 2.281, 10.323], [-14.523, 2.283, 10.352], [-11.29, 1.139, 11.94], [-8.037, 1.131, 11.961], [-4.815, 1.125, 11.896], [-1.637, 1.125, 11.896], [-14.543, 1.13, 11.961], [-11.289, 3.448, 11.943], [-8.036, 3.448, 11.958], [-4.815, 3.439, 11.89], [-1.637, 3.439, 11.891], [-14.543, 3.448, 11.96], [-12.927, 0.008, 12.003], [-9.65, 0.008, 12.002], [-6.416, 0.003, 11.969], [-3.225, -0.001, 11.945], [-16.161, 0.003, 11.97], [-12.901, 3.397, 13.605], [-9.677, 3.397, 13.604], [-6.367, 3.395, 13.542], [-3.226, 3.386, 13.532], [-0.084, 3.395, 13.543], [-11.287, 2.294, 13.444], [-7.942, 2.289, 13.528], [-4.781, 2.279, 13.44], [-1.67, 2.279, 13.44], [-14.635, 2.289, 13.529], [-12.899, 1.19, 13.6], [-9.68, 1.189, 13.599], [-6.364, 1.17, 13.552], [-3.226, 1.166, 13.546], [-16.215, 1.17, 13.552], [-1.827, 6.83, 15.587], [-0.533, 4.537, 15.91], [-4.622, 6.829, 15.587], [-3.225, 4.526, 15.912], [-7.369, 6.84, 15.649], [-5.916, 4.536, 15.91], [-9.982, 6.833, 15.963], [-8.609, 4.559, 15.91], [-12.596, 6.833, 15.966], [-11.29, 4.57, 15.901], [-15.208, 6.841, 15.65], [-13.969, 4.56, 15.911], [-1.886, 3.846, 18.052], [-0.535, 6.15, 17.962], [-4.567, 3.846, 18.052], [-3.226, 6.151, 17.954], [-7.244, 3.84, 18.049], [-5.918, 6.15, 17.962], [-9.936, 3.848, 18.072], [-8.59, 6.131, 18.03], [-12.646, 3.848, 18.073], [-11.291, 6.106, 18.094], [-15.339, 3.84, 18.05], [-13.994, 6.13, 18.032], [-1.884, 5.376, 20.209], [-0.54, 3.095, 20.209], [-4.572, 5.376, 20.209], [-3.228, 3.095, 20.209], [-7.26, 5.376, 20.209], [-5.916, 3.095, 20.209], [-9.949, 5.376, 20.209], [-8.604, 3.095, 20.209], [-12.637, 5.376, 20.209], [-11.293, 3.095, 20.209], [-15.325, 5.376, 20.209], [-13.981, 3.095, 20.209], [-1.884, 6.897, 22.396], [-0.54, 4.616, 22.396], [-4.572, 6.897, 22.396], [-3.228, 4.616, 22.396], [-7.26, 6.897, 22.396], [-5.916, 4.616, 22.396], [-9.949, 6.897, 22.396], [-8.605, 4.616, 22.396], [-12.637, 6.897, 22.396], [-11.293, 4.616, 22.396], [-15.325, 6.897, 22.396], [-13.981, 4.616, 22.396]]}, "structure_relaxed_by_DFT": {"cell_angstrom": [[0.0, 4.562, 0.0], [-16.129, 0.0, 0.0], [0.0, 0.0, 27.896]], "elements": ["Li", "Li", "Li", "Li", "Li", "Li", "Li", "Li", "Li", "Li", "O", "O", "O", "O", "O", "Li", "Li", "Li", "Li", "Li", "O", "O", "O", "O", "O", "Li", "Li", "Li", "Li", "Li", "Li", "Li", "Li", "Li", "Li", "Li", "Li", "Li", "Li", "Li", "O", "O", "O", "O", "O", "Li", "Li", "Li", "Li", "Li", "Li", "Li", "Li", "Li", "Li", "O", "O", "O", "O", "O", "Li", "Li", "Li", "Li", "Li", "Li", "Li", "Li", "Li", "Li", "O", "O", "O", "O", "O", "Li", "Li", "Li", "Li", "Li", "O", "O", "O", "O", "O", "Li", "Li", "Li", "Li", "Li", "Rh", "Rh", "Rh", "Rh", "Rh", "Rh", "Rh", "Rh", "Rh", "Rh", "Rh", "Rh", "Rh", "Rh", "Rh", "Rh", "Rh", "Rh", "Rh", "Rh", "Rh", "Rh", "Rh", "Rh", "Rh", "Rh", "Rh", "Rh", "Rh", "Rh", "Rh", "Rh", "Rh", "Rh", "Rh", "Rh", "Rh", "Rh", "Rh", "Rh", "Rh", "Rh", "Rh", "Rh", "Rh", "Rh", "Rh", "Rh"], "positions_angstrom": [[-11.29, 1.026, 5.5], [-8.064, 1.026, 5.5], [-4.838, 1.026, 5.5], [-1.612, 1.026, 5.5], [-14.515, 1.026, 5.5], [-11.29, 3.53, 5.501], [-8.065, 3.53, 5.501], [-4.839, 3.53, 5.501], [-1.613, 3.53, 5.501], [-14.516, 3.53, 5.501], [-12.902, 4.559, 5.582], [-9.676, 4.559, 5.582], [-6.45, 4.559, 5.582], [-3.224, 4.559, 5.582], [-16.128, 4.559, 5.582], [-12.904, 3.417, 7.095], [-9.678, 3.417, 7.095], [-6.452, 3.417, 7.095], [-3.227, 3.417, 7.095], [-0.001, 3.417, 7.095], [-11.29, 2.279, 7.055], [-8.064, 2.279, 7.055], [-4.839, 2.279, 7.055], [-1.613, 2.279, 7.055], [-14.516, 2.279, 7.055], [-12.903, 1.14, 7.096], [-9.677, 1.14, 7.096], [-6.451, 1.14, 7.096], [-3.225, 1.14, 7.096], [-16.128, 1.14, 7.096], [-11.29, 1.14, 8.714], [-8.064, 1.14, 8.714], [-4.839, 1.14, 8.714], [-1.613, 1.14, 8.714], [-14.516, 1.14, 8.714], [-11.29, 3.421, 8.714], [-8.064, 3.421, 8.714], [-4.839, 3.421, 8.714], [-1.613, 3.421, 8.714], [-14.516, 3.421, 8.714], [-12.903, 0.0, 8.714], [-9.677, 0.0, 8.714], [-6.452, 0.0, 8.714], [-3.226, 0.0, 8.714], [0.0, 0.0, 8.714], [-12.911, 3.424, 10.336], [-9.669, 3.424, 10.336], [-6.45, 3.425, 10.32], [-3.226, 3.424, 10.303], [-0.002, 3.425, 10.32], [-12.912, 1.145, 10.337], [-9.669, 1.145, 10.337], [-6.449, 1.144, 10.321], [-3.226, 1.144, 10.304], [-0.003, 1.144, 10.321], [-11.29, 2.284, 10.322], [-8.055, 2.285, 10.339], [-4.833, 2.285, 10.316], [-1.618, 2.285, 10.316], [-14.526, 2.285, 10.339], [-11.29, 1.135, 11.94], [-8.028, 1.132, 11.96], [-4.815, 1.133, 11.907], [-1.637, 1.133, 11.907], [-14.553, 1.132, 11.96], [-11.29, 3.443, 11.939], [-8.031, 3.446, 11.958], [-4.817, 3.446, 11.901], [-1.636, 3.446, 11.901], [-14.55, 3.446, 11.957], [-12.93, 0.008, 11.979], [-9.65, 0.008, 11.979], [-6.416, 0.008, 11.954], [-3.226, 0.008, 11.932], [-16.165, 0.008, 11.954], [-12.909, 3.398, 13.582], [-9.671, 3.398, 13.582], [-6.37, 3.403, 13.544], [-3.226, 3.4, 13.53], [-0.082, 3.403, 13.544], [-11.29, 2.29, 13.437], [-7.944, 2.292, 13.516], [-4.782, 2.292, 13.454], [-1.67, 2.292, 13.454], [-14.637, 2.291, 13.516], [-12.913, 1.19, 13.578], [-9.668, 1.19, 13.579], [-6.369, 1.184, 13.557], [-3.226, 1.183, 13.551], [-16.212, 1.183, 13.557], [-1.832, 6.88, 15.613], [-0.516, 4.578, 15.884], [-4.622, 6.88, 15.613], [-3.227, 4.576, 15.882], [-7.378, 6.874, 15.671], [-5.938, 4.578, 15.884], [-9.997, 6.856, 15.925], [-8.632, 4.583, 15.884], [-12.584, 6.856, 15.925], [-11.291, 4.581, 15.88], [-15.204, 6.874, 15.671], [-13.951, 4.584, 15.884], [-1.888, 3.81, 17.998], [-0.532, 6.111, 17.959], [-4.566, 3.81, 17.998], [-3.228, 6.108, 17.955], [-7.244, 3.813, 18.009], [-5.922, 6.111, 17.959], [-9.939, 3.83, 18.048], [-8.602, 6.108, 18.023], [-12.644, 3.83, 18.048], [-11.292, 6.098, 18.083], [-15.339, 3.813, 18.009], [-13.98, 6.108, 18.023], [-1.883, 5.359, 20.177], [-0.539, 3.078, 20.177], [-4.571, 5.359, 20.177], [-3.227, 3.078, 20.177], [-7.259, 5.359, 20.177], [-5.915, 3.078, 20.177], [-9.947, 5.359, 20.177], [-8.603, 3.078, 20.177], [-12.635, 5.359, 20.177], [-11.291, 3.078, 20.177], [-15.323, 5.359, 20.177], [-13.979, 3.078, 20.177], [-1.883, 6.879, 22.364], [-0.539, 4.598, 22.364], [-4.571, 6.879, 22.364], [-3.227, 4.598, 22.364], [-7.259, 6.879, 22.364], [-5.915, 4.598, 22.364], [-9.947, 6.879, 22.364], [-8.603, 4.598, 22.364], [-12.635, 6.879, 22.364], [-11.291, 4.598, 22.364], [-15.323, 6.879, 22.364], [-13.979, 4.598, 22.364]]}, "run_times": ["search of a film's placings with PET-MAD (138 atoms): 112 s on 16 vCPUs (AMD EPYC).", "r²SCAN+rVV10 relaxation of a slab, 5 runs (48 to 138 atoms): 39 to 284 s each on 16 vCPUs (AMD EPYC, Intel Xeon).", "r²SCAN+rVV10 levels of a slab (138 atoms): 106 s on 16 vCPUs (AMD EPYC)."]}